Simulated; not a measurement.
{"formula": "Mg2PtIrO8", "space_group": "Cmmm", "property": "orbital make-up of the electronic states", "method": {"name": "r²SCAN, with Löwdin's projections of the states", "program": "our DFT code", "known_error": "In our tests on 61 crystals, our DFT code and VASP agreed within 0.05 eV on a centre and 1 point on a share nine times in ten, but another choice of orbitals often changes a share by 10 to 60% of itself, and typically moves a centre by 0.1 eV, or by 0.3 for an early metal's d and 0.7 for a metal's p."}, "notes": ["Our DFT code projects the states on free atoms' orbitals, made orthogonal by Löwdin's method, and our own script averages over energy, so counts and shares are approximate.", "A shell's centre is the mean energy of the middle 80% of its filled states, over all its element's atoms, and its marks are the means around their 10% and 90% points. Its count includes its share of the bonds, so a formally empty shell has one too.", "What a shell has below the lowest energy that is counted, as in the 2s bands of N, O and F, is left out, so its count can be short.", "Energies are from the Fermi level, and states are counted down to −12 eV. A shell may have gaps between its marks, so its centre is a mean and needn't be a level. Weight in a distant band can pull a mark far out, and the centre too.", "Densities of states are of both spins, and are converged to about 5%, except beside narrow peaks and in dips. Those at the Fermi level are averaged over about 0.1 eV, so beside a steep edge they take in its tail.", "The rest of the states lies in shells that aren't named, such as most elements' outer s, or in no orbital, as between the atoms. Most metals' empty p shells aren't projected on, so their neighbours' counts and shares take in part of that weight.", "These states are calculated without spin–orbit coupling, which would split Ir 5d and Pt 5d.", "The remaining notes are on the crystal's structure and ground state.", "Without a U, r²SCAN can turn an insulating oxide or halide with moments into a metal.", "r²SCAN can give a metal moments that are too large, or that the real one lacks, and can choose the wrong order."], "caution": "The crystal's structure or ground state is in some doubt; see the notes after the results.", "structure": {"cell": {"a": 6.42, "b": 6.58, "c": 6.187}, "sites": [["Mg", "4k", 0, 0, 0.2472], ["Pt", "2b", 0.5, 0, 0], ["Ir", "2c", 0.5, 0, 0.5], ["O", "4g", 0.2047, 0, 0], ["O", "4h", 0.2154, 0, 0.5], ["O", "8n", 0, 0.3136, 0.2547]], "relaxed_in": "r²SCAN", "starting_structure": "a calculated one from the Alexandria database"}, "values": {"filled_shells": {"Pt 5d": {"electrons_per_atom": 7.2, "centre_eV": -4.73, "lower_mark_eV": -7.3, "upper_mark_eV": -0.8}, "Ir 5d": {"electrons_per_atom": 6.0, "centre_eV": -5.3, "lower_mark_eV": -7.5, "upper_mark_eV": -1.0}, "O 2p": {"electrons_per_atom": 4.9, "centre_eV": -3.44, "lower_mark_eV": -6.9, "upper_mark_eV": -1.1}}, "states_at_the_fermi_level_per_eV_per_atom": 0.35, "mean_states_per_eV_per_atom_in_ranges_from_the_fermi_level": {"−1.5 to 0 eV": 0.49, "−0.3 to 0 eV": 0.28, "0 to 0.3 eV": 0.36, "0 to 1.5 eV": 0.28}, "shares_at_the_fermi_level_percent": {"O 2p": 61, "Pt 5d": 20, "Ir 5d": 16, "the rest": 3}, "states_at_the_fermi_level_per_eV_per_atom_of_its_element": {"Pt 5d": 0.84, "Ir 5d": 0.68, "O 2p": 0.33}}, "ground_state": {"method": "r²SCAN", "program": "our DFT code", "energy_above_hull_meV_per_atom": 93, "magnetic_order": "antiferromagnetic", "kind_of_order_is_decided_in_this_method": false}, "notes_on_the_results": {"notes": ["Within 1.5 eV of the Fermi level the density of states, per eV and atom and averaged over about 0.1 eV, is highest (0.97) at the lower end of that range. Within 1.5 eV of the Fermi level it is lowest (0.000) at the upper end of that range.", "The remaining notes are on the crystal's structure and ground state.", "The magnetic order is undecided, since the lowest states are too close to rank with confidence."]}, "run_times": {"this_property": ["Our DFT code, r²SCAN single point with density of states (24 atoms, 192 k-points, 1,078-point k-mesh for the density of states, spin-polarised): 48 s on 16 vCPUs (AMD EPYC)."]}}